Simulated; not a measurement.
{"material": "amorphous N₅₃Si₄₂O₅ at 2.909 g/cm³", "nominal_atomic_percent": {"N": 53.0, "O": 5.0, "Si": 42.0}, "how_its_cells_were_made": "Learned potentials (NEPs) cooled 6 melts of about 100 atoms (starting temperature 4700 to 5700 K) at 33 to 40 K/ps, at the stated density. Of several coolings of each, the amorphous one of lowest energy was annealed by the learned potential PET-MAD. The amorphous ones were 1 from NEP89 and 5 from the NEP fitted to PBEsol. VASP, in r²SCAN+rVV10 without spin, then relaxed each glass's atoms at 0 K. Springs hindered gas molecules from forming while it was hot. The density is an input. So fast a quench leaves far more dangling bonds than a real film has, and the composition may really crystallise or unmix.", "cell": "Number 6 of 6. One cell's values scatter about the glass's.", "atoms_in_the_cell": {"N": 54, "O": 5, "Si": 43}, "structure": {"method": "A learned potential's quench, last relaxed in r²SCAN+rVV10 by our DFT code.", "cubic_cell_side_angstrom": 10.528, "positions_angstrom": {"N": [[6.34, 2.15, 7.64], [3.19, 6.1, 2.35], [7.11, 4.53, 6.51], [8.67, 9.03, 9.42], [4.79, 10.35, 9.71], [9.26, 6.09, 5.47], [4.29, 7.7, 0.16], [10.14, 2.0, 0.29], [10.37, 9.44, 7.07], [8.38, 6.57, 2.81], [4.3, 3.26, 2.58], [6.98, 9.97, 3.74], [1.01, 0.26, 2.37], [5.13, 2.43, 10.46], [3.65, 4.6, 0.06], [10.53, 7.34, 8.85], [7.36, 4.14, 3.71], [0.08, 3.36, 4.49], [2.62, 2.32, 4.87], [7.59, 0.86, 10.33], [3.79, 0.68, 7.02], [6.05, 4.66, 9.13], [9.7, 4.54, 1.73], [7.1, 3.61, 1.14], [1.35, 3.79, 9.47], [9.23, 9.99, 1.72], [3.94, 0.42, 3.63], [3.51, 6.82, 5.02], [3.77, 3.17, 8.11], [4.85, 8.37, 3.08], [3.19, 6.13, 8.18], [1.66, 4.84, 6.15], [8.3, 3.53, 9.17], [5.85, 5.98, 1.97], [9.72, 8.62, 4.23], [9.61, 0.4, 4.64], [1.34, 2.12, 6.96], [5.43, 8.14, 8.52], [8.32, 6.14, 10.32], [2.62, 8.84, 8.38], [8.0, 2.18, 5.54], [1.27, 7.25, 6.4], [1.69, 10.22, 5.17], [6.52, 6.55, 4.81], [5.73, 0.91, 1.77], [9.01, 1.16, 8.08], [7.74, 7.25, 7.47], [0.7, 6.07, 3.85], [9.06, 2.09, 2.77], [1.91, 8.56, 2.99], [5.21, 2.66, 5.27], [10.35, 7.44, 1.3], [1.58, 3.87, 1.87], [7.46, 9.99, 7.08]], "O": [[5.44, 8.54, 5.96], [2.33, 1.07, 9.22], [1.23, 9.07, 0.26], [6.71, 9.0, 0.61], [1.78, 6.36, 10.43]], "Si": [[3.28, 4.47, 1.77], [2.39, 1.0, 6.03], [3.81, 7.59, 8.92], [0.72, 7.56, 10.39], [2.7, 6.24, 6.48], [8.98, 9.97, 7.97], [7.64, 1.2, 6.95], [7.0, 3.73, 8.01], [9.35, 2.05, 4.48], [5.82, 0.91, 0.02], [3.39, 10.47, 8.63], [7.38, 4.6, 10.25], [0.55, 3.45, 0.48], [4.06, 2.19, 3.98], [6.48, 8.56, 7.22], [10.09, 1.04, 1.8], [8.59, 9.88, 3.61], [5.47, 10.15, 3.03], [2.12, 2.52, 8.45], [8.77, 1.93, 9.6], [2.29, 10.22, 3.5], [0.03, 9.74, 5.35], [4.6, 7.07, 1.81], [6.86, 5.82, 3.26], [6.83, 3.4, 5.19], [7.63, 6.13, 6.13], [1.41, 3.25, 5.63], [2.38, 6.99, 3.55], [9.53, 6.97, 3.98], [0.62, 9.08, 1.83], [8.11, 9.83, 0.32], [0.97, 8.29, 7.71], [0.42, 4.41, 3.07], [5.57, 2.65, 1.57], [4.74, 2.18, 6.95], [4.67, 3.73, 9.53], [8.26, 3.53, 2.34], [2.45, 5.2, 9.54], [8.74, 7.32, 8.98], [9.15, 6.28, 1.33], [5.45, 8.79, 10.1], [5.1, 7.59, 4.67], [0.41, 5.95, 5.7]]}}, "density": {"method": "It's an input.", "g_per_cm3": 2.91}, "pressure": {"method": "The static pressure at that density, in r²SCAN+rVV10 by our DFT code.", "known_error": "It was within 1.5 GPa of VASP's in 19 films. It depends on the quench, and isn't a prediction of a deposited film's stress.", "gpa": -6.8}, "thermal_conductivity": {"method": "Calculated by the harmonic theory of Allen and Feldman, in r²SCAN+rVV10 without spin, by our plane-wave PAW DFT code. That relaxed the cell's atoms again at its volume, to 0.003 eV/Å, and found its force constants by perturbation theory, at 500 eV and the k-point (¼, ¼, ¼). They were interpolated to 4×4×4 wavevectors, with the long-ranged forces of the Born charges. A mode's diffusivity sums its couplings to the others by the heat flux, and we gave that sum's delta function a Gaussian's standard deviation of 1.8 meV, which is four spacings of the lower half of the modes. The modes have Bose–Einstein statistics, and the structure is frozen at every temperature. Anharmonicity, the long free paths of sound waves, any electrons' heat and a film's interfaces are left out.", "known_error": "It failed its check, and can read far too low. For 17 films of silicon nitride, silicon and carbon at room temperature, it gave a median 0.7 of the measured value, and 0.4 to 1.0 for eight in ten. It told them apart no better than one constant does. Hydrogenated silicon came out at a third of the measured value, and a bulk diamond-like carbon at under a tenth. Three carbon films read 0.8 to 1.5 at room temperature, and 0.4 to 0.9 at 100 K.", "cautions": ["Some of these results are doubtful; see the notes after them."], "at_300_k_w_per_m_k": 1.4, "along_x_y_and_z_at_300_k_w_per_m_k": [1.38, 1.4, 1.44], "by_temperature_w_per_m_k": {"100 K": 0.51, "150 K": 0.826, "200 K": 1.07, "250 K": 1.26, "300 K": 1.4, "400 K": 1.59, "500 K": 1.71, "600 K": 1.78}, "notes_on_the_results": {"cautions": ["In this cell, halving or doubling the Gaussian changes the value at 300 K by 10%.", "In this cell, halving or doubling the Gaussian changes the value at 100 K by 24%."]}}, "dielectric_response": {"method": "Perturbation theory in r²SCAN+rVV10 by our DFT code, on a shifted 2×2×2 mesh, with the ions' part from the harmonic modes at Γ. One soft mode can dominate that part in a cell.", "known_error": "These weren't checked against measurements, and defect levels in a quenched cell's gap can inflate them. In 16 cells the electronic constant was a median 7% above that of a method in VASP, and the static one 11%.", "electronic_dielectric_constant": 4.03, "static_dielectric_constant": 8.23, "mean_born_charges_e": {"N": -2.44, "O": -1.95, "Si": 3.29}}, "run_times": ["r²SCAN+rVV10 relaxation, perturbation theory with a field and Allen–Feldman sums in our DFT code (102 atoms): 499 s on 16 vCPUs (AMD EPYC)."]}